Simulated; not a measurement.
{"formula": "Bi6TeO12", "space_group": "R-3", "property": "point defect", "of": {"defect": "interstitial H"}, "method": {"name": "DD-RSH-CAM supercell at one k-point, with the atoms held where r²SCAN+rVV10 left them after a search in PBEsol, and corrected for its size", "program": "VASP 6.6.1, with our DFT code for the band gap and the permittivities, and pydefect 0.10.1 for the correction", "known_error": "This sort of defect wasn't checked systematically, but donors' levels deeper than 0.1 eV were 0.4 eV from measured ones on average, and anion vacancies' 0.2 eV."}, "notes": ["Charges from +1 to −1 were calculated, in a supercell of 76 atoms whose images lie 10.4 Å apart. There, at one mean-value k-point, away from Γ, VASP relaxed twelve defect structures with PBEsol, and then, with r²SCAN+rVV10, the best at each charge that the defect held. A relaxation stops, often at its first step in the second functional, once it is predicted to gain under 4 meV more in the first or 8 meV in the second, and that gain is counted. One that runs out of steps may have up to 50 meV left. The size correction (after Kumagai and Oba) uses a static permittivity of 21 to 40 by axis.", "Only its likeliest places were calculated, so a lower one may have been missed. Only the nearest neighbours are listed, so longer bonds may be left out.", "In our tests on nine oxides of Zn, Cd or main-group metals, DD-RSH-CAM's gap was always wider than the measured one, by 0.7 eV on average. So this gap may be too wide, and levels may lie nearer one edge or both than is given.", "The remaining notes are on the crystal's structure and ground state.", "Without spin–orbit coupling, a wide gap in r²SCAN+rVV10 of an oxide of Bi is typically within about 10% of the measured edge of absorption.", "With spin–orbit coupling a gap in r²SCAN+rVV10 is usually too narrow, so it needn't be nearer the real one than the gap without."], "caution": "Some of these results are doubtful; see the notes after them.", "structure": {"cell": {"a": 10.41, "c": 9.317}, "sites": [["Bi", "18f", 0.0465, 0.2393, 0.6558], ["Te", "3a", 0, 0, 0], ["O", "18f", 0.0428, 0.172, 0.8845], ["O", "18f", 0.039, 0.2019, 0.3902]], "relaxed_in": "r²SCAN+rVV10", "starting_structure": "a calculated one from the Open Quantum Materials Database"}, "values": {"host_band_gap_eV": 4.14, "stable_charges": null, "transition_levels": [{"charges": "+1/-1", "above_valence_band_eV": null, "below_conduction_band_eV": null}]}, "ground_state": {"method": "r²SCAN+rVV10", "program": "our DFT code", "energy_above_hull_meV_per_atom": 17, "magnetic_order": "none"}, "notes_on_the_results": {"notes": ["VASP then ran DD-RSH-CAM on three of the defect's structures and on the perfect cell, with the atoms held. Those are the states that were stable in r²SCAN or might become so, and the hybrid hasn't tested any other charge. The valence-band top is the perfect cell's highest level, moved by r²SCAN's step from its k-point to the true top, and the gap of 4.1 eV is DD-RSH-CAM's by our DFT code. These values leave out spin–orbit coupling, which narrows the ground state's gap by 0.23 eV. DD-RSH-CAM's share of exact exchange falls from 100% at short range to 18% at long range, which is the inverse of the crystal's electronic permittivity, and is half way between at 0.4 Å.", "As the Fermi level rises through the gap, the defect's charge seems to go from +1 to −1. (+1/−1) isn't settled: at a charge of 0, the search for a trapped electron found only one that has at most a quarter of its orbital on any one atom, and whose depth this method can't give. Such a carrier can still be a small polaron that one atom shares with its neighbours. By r²SCAN or r²SCAN+rVV10, with the self-interaction taken out, most that we examined had over two thirds of their orbital on seven atoms. Whatever that state's energy, the charges +1 and −1 cross 3.07 eV above the valence-band top and 1.06 eV below the conduction-band bottom, so the donor level is at least that deep. The charge of −1 may not be stable at all, since the state at a charge of 0 may lie lower.", "Counting from the valence-band top, the study from r²SCAN+rVV10's energies, in HSE06's gap of 3.5 eV, has (+1/−1) unsettled at 2.36 eV.", "At a charge of +1, it has 1 O at 0.99 Å. At a charge of −1, it has 1 O at 1.00 Å.", "At a charge of −1, DD-RSH-CAM leaves a force of 1.4 eV/Å, net of any in the perfect cell, on an atom, so that state might gain up to some tenths of an eV by relaxing.", "In r²SCAN+rVV10 the lowest state at a charge of −1 came from the proton's own structure, and lies 0.68 eV below the best from the other starting structures. From +1 to that state the H stays bonded to O, and one Te–O bond lengthens from 1.98 to 2.58 Å."]}, "run_times": {"this_property": ["Our DFT code, r²SCAN DFPT permittivity and Born charges with their ground state (19 atoms, 54 k-points, further k-points of its own for the field's response): 12 s on 16 vCPUs (AMD EPYC).", "Our DFT code, RPA@r²SCAN dielectric matrix at one q-point with its ground state (19 atoms, 4 k-points, 1,216 empty bands, 150 eV screening cutoff): 25 s on 16 vCPUs (AMD EPYC).", "Our DFT code, DD-RSH-CAM single point (19 atoms, 54 k-points): 69 s on 16 vCPUs (AMD EPYC).", "Our DFT code, DD-RSH-CAM's screened stand-in single point with band energies (19 atoms, 54 k-points, bands at 3 k-points): 2.2 min on 16 vCPUs (AMD EPYC).", "Our DFT code, r²SCAN single point (19 atoms, 54 k-points): 9 s on 4 vCPUs (AMD EPYC).", "Our DFT code, r²SCAN single point (19 atoms, 144 k-points): 9 s on 16 vCPUs (AMD EPYC).", "Our DFT code, r²SCAN single point with band energies, 3 runs (19 atoms, 54 k-points): from 9 s (bands at 48 k-points) to 12 s (bands at 68 k-points) on 16 vCPUs (AMD EPYC), summing to 30 s.", "Our DFT code, r²SCAN single point with band energies (19 atoms, 80 k-points, bands at 4 k-points): 12 s on 4 vCPUs (AMD EPYC).", "Our DFT code, HSE06 single point with band energies (19 atoms, 54 k-points, bands at 3 k-points): 1.8 min on 16 vCPUs (AMD EPYC).", "Our DFT code, r²SCAN DFPT Γ-point phonons, permittivity and Born charges with their ground state (19 atoms, 54 k-points, further k-points of its own for the field's response): 49 s on 16 vCPUs (AMD EPYC).", "pydefect, finite-size charge corrections, 25 runs: 2 to 3 s each on 4 vCPUs, summing to 61 s.", "Its runs, timed or not, include those on the perfect crystal, and the semilocal search for the defect's structures."]}}